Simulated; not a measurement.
{"series": "Scattering at one chosen face of each conductor, with half of a further layer, as a strip between two straight steps", "what_changes": "the conductor, and with it the face", "about": "These values are gathered from the members' own records, and the series may have further members that aren't given here. A pair of members is compared in the methods that have both. The methods disagree on it if two put it in opposite orders, each by more than any stated margin, and it's otherwise too close to tell if one is within that margin. Signs are counted likewise. A percentage is null where the mean size is within the margin. Agreement between methods doesn't show that they're right.", "quantities": [{"quantity": "drift_lost", "methods_and_checks": ["Plane-wave PAW DFT in the DFT code gave the probabilities with which the face reflects each Bloch state at the Fermi level of a half-infinite crystal into each other one. Boltzmann's equation then gave what that costs a current along the face, with the crystal's own band velocities and one mean free path for all states. Nothing is fitted. Structures were relaxed in r²SCAN (with rVV10 under a sheet), in cells about 1 nm wide, but for steps and ordered layers. A learned potential first relaxed any defects and roughness, and annealed or melted any cover that was laid at random, which may have ordered. All methods share those structures. Faces and their endings were chosen by their geometry, and not by their energies. drift_lost is 0 for a face that keeps every electron's velocity along it, and 1 for a diffuse one, and it passes 1 where electrons are turned back. One minus it is the specularity that gives a thick film the same resistivity under Fuchs' boundary condition on this crystal's own Fermi surface. That isn't the one that the free-electron formula would fit, nor the share that keeps its wavevector. The added resistivity times the thickness is for one such face on a film that is much thicker than the mean free path, and doesn't depend on that path. Both are means over the current's directions in the face, unless one is named. A point defect's cross-section is the rise in drift_lost over the flat bare face's, times the area for each defect. The atoms are frozen. Left out are roughness on scales beyond the cell, any conduction by surface states or by a covering layer itself, collisions while an electron lingers at the face, and a thin film's own quantised bands. This method missed its lab check. The main method differed from 14 measured rises in resistivity of thin single-crystal films, of 6 elemental metals, by a factor of 1.8 on average (all too low), with a guessed roughness or cover and the other face diffuse. In the one magnet it was over fourfold too low. It differed from 12 measured effects of covering or roughening a face by a factor of 2.0 on average, and on differences between one metal's covers did hardly better than predicting none. Nearly all of those measurements are from one laboratory. No compound has a firm check. Earlier calculations of scattering at faces missed too. For adsorbates in eight small cells, a cutoff of 570 eV, a thicker slab and a denser self-consistent mesh each moved drift_lost by at most 1.5%, four times the summed k-points by at most 3% (but one bare face's by 7%), and a deeper and finer relaxation by at most 6%. Cells 1.5 times as wide moved it by at most 3% for four rough faces and by +13% for an oxidised one, and raised four lone adsorbates' cross-sections by 0 to 23%. A smearing of 0.2 eV can itself change a face's reflections. Quantum wave packets, in tight-binding models fitted to DFT, were run on wide unrelaxed films 4 to 10 nm thick, with a lifetime of 15 fs. Their rise over the bulk's resistivity was the following multiple of this model's for the same finite film: 1.07 to 1.4 for rough Cu(111) and Cu(100), 1.4 to 1.6 for rough Rh(111), 1.6 to 2.4 for rough Mo(100), 0.8 to 0.9 for flat Cu(111), 1.2 to 1.3 for flat Rh(111), and 1.6 to 1.9 for flat Mo(100). On flat Cu(100) they gave a rise of 2 to 4%, where this model gives under 0.5%."], "members": [{"member": "Cu(111)", "note": "A whole layer of the conductor is 2.06 Å thick. Its steps are about 13.1 Å apart.", "r²SCAN": 0.348, "PBEsol": 0.348, "LAK": 0.353}, {"member": "Al(111)", "note": "A whole layer of the conductor is 2.31 Å thick. Its steps are about 14.7 Å apart.", "r²SCAN": 0.634, "PBEsol": 0.623, "LAK": 0.649}, {"member": "Al3Hf(112)", "note": "A whole layer of the conductor is 2.35 Å thick. Its steps are about 11.1 Å apart.", "r²SCAN": 0.667, "PBEsol": 0.665, "LAK": 0.669, "PBEsol+SOC": 0.665}, {"member": "Al3Li(111)", "note": "A whole layer of the conductor is 2.31 Å thick. Its steps are about 14.7 Å apart.", "r²SCAN": 0.763, "PBEsol": 0.747, "LAK": 0.765}, {"member": "Al3Lu(111)", "note": "A whole layer of the conductor is 2.4 Å thick. Its steps are about 15.3 Å apart.", "r²SCAN": 0.67, "PBEsol": 0.645, "LAK": 0.68}, {"member": "Al3Ti(112)", "note": "A whole layer of the conductor is 2.29 Å thick. Its steps are about 10.8 Å apart.", "r²SCAN": 0.653, "PBEsol": 0.668, "LAK": 0.662}, {"member": "Al3Y(0001)", "note": "A whole layer of the conductor is 2.29 Å thick. Its steps are about 10.9 Å apart.", "r²SCAN": 0.6, "PBEsol": 0.622, "LAK": 0.59}, {"member": "AuAl(010)", "note": "A whole layer of the conductor is 1.71 Å thick. Its steps are about 12.7 Å apart.", "r²SCAN": 0.637, "PBEsol": 0.605, "LAK": 0.635, "PBEsol+SOC": 0.62}, {"member": "AuAl2(110)", "note": "A whole layer of the conductor is 2.13 Å thick. Its steps are about 12.0 Å apart. In this cell the flat bare face is reconstructed, with its outermost atoms 0.15 Å rms off the crystal's period. It may differ in another cell or when warm.", "r²SCAN": 0.481, "PBEsol": 0.48, "LAK": 0.479, "PBEsol+SOC": 0.469}, {"member": "B2-RuSi(110)", "note": "A whole layer of the conductor is 2.06 Å thick. Its steps are about 12.4 Å apart.", "r²SCAN": 0.462, "PBEsol": 0.462, "LAK": 0.467}, {"member": "Co(0001)"}, {"member": "CoAl(110)"}, {"member": "CoSi2(111), ending in Si that lies 0.77 Å above the next layer, of Co", "note": "A whole layer of the conductor is 3.07 Å thick. Its steps are about 13.0 Å apart.", "r²SCAN": 0.562, "PBEsol": 0.586, "LAK": 0.543}, {"member": "Cr3Si(100), ending in Cr and Si"}, {"member": "Cu2Al3(11-20)", "note": "A whole layer of the conductor is 2.05 Å thick. Its steps are about 14.2 Å apart.", "r²SCAN": 0.619, "PBEsol": 0.594, "LAK": 0.62}, {"member": "Cu3Al(100)", "note": "A whole layer of the conductor is 2.09 Å thick. Its steps are about 15.4 Å apart.", "r²SCAN": 0.436, "PBEsol": 0.44, "LAK": 0.427}, {"member": "CuAl(001), ending in Al that lies 0.22 Å above the next layer, of Al (cut 1)", "note": "A whole layer of the conductor is 5.62 Å thick. Its steps are about 12.0 Å apart. In this cell the flat bare face is unreconstructed, though in a wider one it reconstructs, and its drift_lost in r²SCAN is then 0.57 at the Fermi level.", "r²SCAN": 0.716, "PBEsol": 0.723, "LAK": 0.709}, {"member": "CuAl2(110), ending in Al that lies 1.35 Å above the next layer, of Al (cut 1)", "note": "A whole layer of the conductor is 4.24 Å thick. Its steps are about 12.7 Å apart.", "r²SCAN": 0.803, "PBEsol": 0.804, "LAK": 0.814}, {"member": "Ir(111)", "note": "A whole layer of the conductor is 2.22 Å thick. Its steps are about 14.1 Å apart.", "r²SCAN": 0.731, "PBEsol": 0.739, "LAK": 0.72, "PBEsol+SOC": 0.713}, {"member": "IrAl(110)", "note": "A whole layer of the conductor is 2.12 Å thick. Its steps are about 12.7 Å apart.", "r²SCAN": 0.436, "PBEsol": 0.419, "LAK": 0.445, "PBEsol+SOC": 0.394}, {"member": "L12-Al3Zr(111)", "note": "A whole layer of the conductor is 2.36 Å thick. Its steps are about 15.0 Å apart.", "r²SCAN": 0.631, "PBEsol": 0.642, "LAK": 0.637}, {"member": "Mo(110)", "note": "A whole layer of the conductor is 2.23 Å thick. Its steps are about 12.9 Å apart.", "r²SCAN": 0.515, "PBEsol": 0.503, "LAK": 0.523}, {"member": "Mo3Si(100), ending in Mo and Si", "note": "A whole layer of the conductor is 2.44 Å thick. Its steps are about 14.7 Å apart.", "r²SCAN": 0.509, "PBEsol": 0.509, "LAK": 0.515}, {"member": "MoSi2(110)", "note": "A whole layer of the conductor is 2.26 Å thick. Its steps are about 11.8 Å apart.", "r²SCAN": 0.24, "PBEsol": 0.224, "LAK": 0.241}, {"member": "Ni2Al3(11-20)", "note": "A whole layer of the conductor is 2.0 Å thick. Its steps are about 13.9 Å apart.", "r²SCAN": 0.362, "PBEsol": 0.396, "LAK": 0.345}, {"member": "NiAl(110)", "note": "A whole layer of the conductor is 2.02 Å thick. Its steps are about 12.1 Å apart.", "r²SCAN": 0.578, "PBEsol": 0.555, "LAK": 0.599}, {"member": "NiSi(010)", "note": "A whole layer of the conductor is 1.67 Å thick. Its steps are about 11.1 Å apart. In this cell the flat bare face is reconstructed, with its outermost atoms 0.34 Å rms off the crystal's period. It may differ in another cell or when warm.", "r²SCAN": 0.691, "PBEsol": 0.695, "LAK": 0.696}, {"member": "NiSi2(111), ending in Si that lies 0.78 Å above the next layer, of Ni", "note": "A whole layer of the conductor is 3.11 Å thick. Its steps are about 13.2 Å apart.", "r²SCAN": 0.559, "PBEsol": 0.558, "LAK": 0.56}, {"member": "OsAl(110)", "note": "A whole layer of the conductor is 2.12 Å thick. Its steps are about 12.7 Å apart. In this cell the flat bare face is unreconstructed, though in a wider one it reconstructs, and its drift_lost in r²SCAN is then 0.58 at the Fermi level.", "r²SCAN": 0.704, "PBEsol": 0.727, "LAK": 0.681, "PBEsol+SOC": 0.602}, {"member": "Pd2Si(0001), ending in Pd and Si that lies 1.75 Å above the next layer, of Pd and Si (cut 1)", "note": "A whole layer of the conductor is 3.5 Å thick. Its steps are about 11.2 Å apart.", "r²SCAN": 0.583, "PBEsol": 0.573, "LAK": 0.576}, {"member": "PdSi(010)", "note": "A whole layer of the conductor is 1.72 Å thick. Its steps are about 12.3 Å apart.", "r²SCAN": 0.757, "PBEsol": 0.765, "LAK": 0.763}, {"member": "Pt2Al3(01-12)", "note": "A whole layer of the conductor is 2.12 Å thick. Its steps are about 17.9 Å apart.", "r²SCAN": 0.572, "PBEsol": 0.564, "LAK": 0.573, "PBEsol+SOC": 0.581}, {"member": "Pt2Si(112)", "note": "A whole layer of the conductor is 2.04 Å thick. Its steps are about 11.2 Å apart.", "r²SCAN": 0.905, "PBEsol": 0.894, "LAK": 0.934, "PBEsol+SOC": 0.89}, {"member": "PtAl2(110)", "note": "A whole layer of the conductor is 2.09 Å thick. Its steps are about 11.8 Å apart.", "r²SCAN": 0.617, "PBEsol": 0.61, "LAK": 0.612, "PBEsol+SOC": 0.57}, {"member": "PtSi(010)", "note": "A whole layer of the conductor is 1.81 Å thick. Its steps are about 11.9 Å apart.", "r²SCAN": 0.675, "PBEsol": 0.68, "LAK": 0.684, "PBEsol+SOC": 0.631}, {"member": "Rh(111)", "note": "A whole layer of the conductor is 2.19 Å thick. Its steps are about 14.0 Å apart.", "r²SCAN": 0.82, "PBEsol": 0.808, "LAK": 0.842}, {"member": "Rh2Si(010)", "note": "A whole layer of the conductor is 1.96 Å thick. Its steps are about 14.7 Å apart.", "r²SCAN": 0.702, "PBEsol": 0.741, "LAK": 0.699}, {"member": "RhAl(110)", "note": "A whole layer of the conductor is 2.11 Å thick. Its steps are about 12.6 Å apart.", "r²SCAN": 0.349, "PBEsol": 0.349, "LAK": 0.33}, {"member": "RhSi(010)", "note": "A whole layer of the conductor is 1.54 Å thick. Its steps are about 12.8 Å apart.", "r²SCAN": 0.808, "PBEsol": 0.854, "LAK": 0.857}, {"member": "Ru(0001)", "note": "A whole layer of the conductor is 2.13 Å thick. Its steps are about 14.1 Å apart.", "r²SCAN": 0.452, "PBEsol": 0.449, "LAK": 0.453}, {"member": "Ru2Al3(110)", "note": "A whole layer of the conductor is 2.18 Å thick. Its steps are about 14.3 Å apart.", "r²SCAN": 0.81, "PBEsol": 0.81, "LAK": 0.805}, {"member": "RuAl(110)", "note": "A whole layer of the conductor is 2.11 Å thick. Its steps are about 12.7 Å apart.", "r²SCAN": 0.64, "PBEsol": 0.645, "LAK": 0.641}, {"member": "ScAl(110)", "note": "A whole layer of the conductor is 2.38 Å thick. Its steps are about 14.3 Å apart. In this cell the flat bare face is unreconstructed, though in a wider one it reconstructs, and its drift_lost in r²SCAN is then 0.04 at the Fermi level.", "r²SCAN": 0.38, "PBEsol": 0.406, "LAK": 0.379}, {"member": "TiAl(111)", "note": "A whole layer of the conductor is 2.31 Å thick. Its steps are about 14.8 Å apart. Its own record has a doubt.", "r²SCAN": 0.887, "PBEsol": 0.869, "LAK": 0.881}, {"member": "TiSi2(001)", "note": "A whole layer of the conductor is 2.13 Å thick. Its steps are about 12.4 Å apart. In this cell the flat bare face is reconstructed, with its outermost atoms 0.17 Å rms off the crystal's period. It may differ in another cell or when warm.", "r²SCAN": 0.691, "PBEsol": 0.701, "LAK": 0.701}, {"member": "V3Si(100), ending in Si and V"}, {"member": "VSi2(0001)"}, {"member": "W(110)", "note": "A whole layer of the conductor is 2.24 Å thick. Its steps are about 12.9 Å apart.", "r²SCAN": 0.512, "PBEsol": 0.525, "LAK": 0.487, "PBEsol+SOC": 0.535}, {"member": "Zr3Al(111)"}]}, {"quantity": "one face's added resistivity times the film's thickness, in µΩ cm nm", "methods_and_checks": ["Plane-wave PAW DFT in the DFT code gave the probabilities with which the face reflects each Bloch state at the Fermi level of a half-infinite crystal into each other one. Boltzmann's equation then gave what that costs a current along the face, with the crystal's own band velocities and one mean free path for all states. Nothing is fitted. Structures were relaxed in r²SCAN (with rVV10 under a sheet), in cells about 1 nm wide, but for steps and ordered layers. A learned potential first relaxed any defects and roughness, and annealed or melted any cover that was laid at random, which may have ordered. All methods share those structures. Faces and their endings were chosen by their geometry, and not by their energies. drift_lost is 0 for a face that keeps every electron's velocity along it, and 1 for a diffuse one, and it passes 1 where electrons are turned back. One minus it is the specularity that gives a thick film the same resistivity under Fuchs' boundary condition on this crystal's own Fermi surface. That isn't the one that the free-electron formula would fit, nor the share that keeps its wavevector. The added resistivity times the thickness is for one such face on a film that is much thicker than the mean free path, and doesn't depend on that path. Both are means over the current's directions in the face, unless one is named. A point defect's cross-section is the rise in drift_lost over the flat bare face's, times the area for each defect. The atoms are frozen. Left out are roughness on scales beyond the cell, any conduction by surface states or by a covering layer itself, collisions while an electron lingers at the face, and a thin film's own quantised bands. This method missed its lab check. The main method differed from 14 measured rises in resistivity of thin single-crystal films, of 6 elemental metals, by a factor of 1.8 on average (all too low), with a guessed roughness or cover and the other face diffuse. In the one magnet it was over fourfold too low. It differed from 12 measured effects of covering or roughening a face by a factor of 2.0 on average, and on differences between one metal's covers did hardly better than predicting none. Nearly all of those measurements are from one laboratory. No compound has a firm check. Earlier calculations of scattering at faces missed too. For adsorbates in eight small cells, a cutoff of 570 eV, a thicker slab and a denser self-consistent mesh each moved drift_lost by at most 1.5%, four times the summed k-points by at most 3% (but one bare face's by 7%), and a deeper and finer relaxation by at most 6%. Cells 1.5 times as wide moved it by at most 3% for four rough faces and by +13% for an oxidised one, and raised four lone adsorbates' cross-sections by 0 to 23%. A smearing of 0.2 eV can itself change a face's reflections. Quantum wave packets, in tight-binding models fitted to DFT, were run on wide unrelaxed films 4 to 10 nm thick, with a lifetime of 15 fs. Their rise over the bulk's resistivity was the following multiple of this model's for the same finite film: 1.07 to 1.4 for rough Cu(111) and Cu(100), 1.4 to 1.6 for rough Rh(111), 1.6 to 2.4 for rough Mo(100), 0.8 to 0.9 for flat Cu(111), 1.2 to 1.3 for flat Rh(111), and 1.6 to 1.9 for flat Mo(100). On flat Cu(100) they gave a rise of 2 to 4%, where this model gives under 0.5%."], "members": [{"member": "Cu(111)", "note": "A whole layer of the conductor is 2.06 Å thick. Its steps are about 13.1 Å apart.", "r²SCAN": 4.05, "PBEsol": 4.03, "LAK": 4.14}, {"member": "Al(111)", "note": "A whole layer of the conductor is 2.31 Å thick. Its steps are about 14.7 Å apart.", "r²SCAN": 6.0, "PBEsol": 5.56, "LAK": 6.28}, {"member": "Al3Hf(112)", "note": "A whole layer of the conductor is 2.35 Å thick. Its steps are about 11.1 Å apart.", "r²SCAN": 17.68, "PBEsol": 17.59, "LAK": 17.7, "PBEsol+SOC": 17.78}, {"member": "Al3Li(111)", "note": "A whole layer of the conductor is 2.31 Å thick. Its steps are about 14.7 Å apart.", "r²SCAN": 11.04, "PBEsol": 10.56, "LAK": 11.28}, {"member": "Al3Lu(111)", "note": "A whole layer of the conductor is 2.4 Å thick. Its steps are about 15.3 Å apart.", "r²SCAN": 14.72, "PBEsol": 13.67, "LAK": 15.04}, {"member": "Al3Ti(112)", "note": "A whole layer of the conductor is 2.29 Å thick. Its steps are about 10.8 Å apart.", "r²SCAN": 16.49, "PBEsol": 16.85, "LAK": 16.72}, {"member": "Al3Y(0001)", "note": "A whole layer of the conductor is 2.29 Å thick. Its steps are about 10.9 Å apart.", "r²SCAN": 35.98, "PBEsol": 37.93, "LAK": 33.81}, {"member": "AuAl(010)", "note": "A whole layer of the conductor is 1.71 Å thick. Its steps are about 12.7 Å apart.", "r²SCAN": 13.05, "PBEsol": 12.14, "LAK": 12.96, "PBEsol+SOC": 12.99}, {"member": "AuAl2(110)", "note": "A whole layer of the conductor is 2.13 Å thick. Its steps are about 12.0 Å apart. In this cell the flat bare face is reconstructed, with its outermost atoms 0.15 Å rms off the crystal's period. It may differ in another cell or when warm.", "r²SCAN": 8.54, "PBEsol": 8.43, "LAK": 8.52, "PBEsol+SOC": 9.35}, {"member": "B2-RuSi(110)", "note": "A whole layer of the conductor is 2.06 Å thick. Its steps are about 12.4 Å apart.", "r²SCAN": 15.16, "PBEsol": 14.33, "LAK": 15.08}, {"member": "Co(0001)"}, {"member": "CoAl(110)"}, {"member": "CoSi2(111), ending in Si that lies 0.77 Å above the next layer, of Co", "note": "A whole layer of the conductor is 3.07 Å thick. Its steps are about 13.0 Å apart.", "r²SCAN": 10.61, "PBEsol": 10.89, "LAK": 10.35}, {"member": "Cr3Si(100), ending in Cr and Si"}, {"member": "Cu2Al3(11-20)", "note": "A whole layer of the conductor is 2.05 Å thick. Its steps are about 14.2 Å apart.", "r²SCAN": 17.58, "PBEsol": 15.99, "LAK": 17.63}, {"member": "Cu3Al(100)", "note": "A whole layer of the conductor is 2.09 Å thick. Its steps are about 15.4 Å apart.", "r²SCAN": 7.3, "PBEsol": 7.09, "LAK": 7.54}, {"member": "CuAl(001), ending in Al that lies 0.22 Å above the next layer, of Al (cut 1)", "note": "A whole layer of the conductor is 5.62 Å thick. Its steps are about 12.0 Å apart. In this cell the flat bare face is unreconstructed, though in a wider one it reconstructs, and its drift_lost in r²SCAN is then 0.57 at the Fermi level.", "r²SCAN": 16.78, "PBEsol": 16.76, "LAK": 16.67}, {"member": "CuAl2(110), ending in Al that lies 1.35 Å above the next layer, of Al (cut 1)", "note": "A whole layer of the conductor is 4.24 Å thick. Its steps are about 12.7 Å apart.", "r²SCAN": 10.52, "PBEsol": 10.03, "LAK": 10.94}, {"member": "Ir(111)", "note": "A whole layer of the conductor is 2.22 Å thick. Its steps are about 14.1 Å apart.", "r²SCAN": 4.29, "PBEsol": 4.34, "LAK": 4.26, "PBEsol+SOC": 4.44}, {"member": "IrAl(110)", "note": "A whole layer of the conductor is 2.12 Å thick. Its steps are about 12.7 Å apart.", "r²SCAN": 18.95, "PBEsol": 17.09, "LAK": 21.74, "PBEsol+SOC": 17.11}, {"member": "L12-Al3Zr(111)", "note": "A whole layer of the conductor is 2.36 Å thick. Its steps are about 15.0 Å apart.", "r²SCAN": 11.08, "PBEsol": 11.06, "LAK": 11.2}, {"member": "Mo(110)", "note": "A whole layer of the conductor is 2.23 Å thick. Its steps are about 12.9 Å apart.", "r²SCAN": 5.42, "PBEsol": 5.15, "LAK": 5.69}, {"member": "Mo3Si(100), ending in Mo and Si", "note": "A whole layer of the conductor is 2.44 Å thick. Its steps are about 14.7 Å apart.", "r²SCAN": 10.15, "PBEsol": 10.1, "LAK": 10.38}, {"member": "MoSi2(110)", "note": "A whole layer of the conductor is 2.26 Å thick. Its steps are about 11.8 Å apart.", "r²SCAN": 21.99, "PBEsol": 18.1, "LAK": 25.53}, {"member": "Ni2Al3(11-20)", "note": "A whole layer of the conductor is 2.0 Å thick. Its steps are about 13.9 Å apart.", "r²SCAN": 11.01, "PBEsol": 11.0, "LAK": 10.89}, {"member": "NiAl(110)", "note": "A whole layer of the conductor is 2.02 Å thick. Its steps are about 12.1 Å apart.", "r²SCAN": 8.0, "PBEsol": 7.64, "LAK": 8.33}, {"member": "NiSi(010)", "note": "A whole layer of the conductor is 1.67 Å thick. Its steps are about 11.1 Å apart. In this cell the flat bare face is reconstructed, with its outermost atoms 0.34 Å rms off the crystal's period. It may differ in another cell or when warm.", "r²SCAN": 14.99, "PBEsol": 15.12, "LAK": 15.15}, {"member": "NiSi2(111), ending in Si that lies 0.78 Å above the next layer, of Ni", "note": "A whole layer of the conductor is 3.11 Å thick. Its steps are about 13.2 Å apart.", "r²SCAN": 16.96, "PBEsol": 15.82, "LAK": 17.55}, {"member": "OsAl(110)", "note": "A whole layer of the conductor is 2.12 Å thick. Its steps are about 12.7 Å apart. In this cell the flat bare face is unreconstructed, though in a wider one it reconstructs, and its drift_lost in r²SCAN is then 0.58 at the Fermi level.", "r²SCAN": 7.7, "PBEsol": 7.88, "LAK": 7.54, "PBEsol+SOC": 7.0}, {"member": "Pd2Si(0001), ending in Pd and Si that lies 1.75 Å above the next layer, of Pd and Si (cut 1)", "note": "A whole layer of the conductor is 3.5 Å thick. Its steps are about 11.2 Å apart.", "r²SCAN": 29.07, "PBEsol": 29.7, "LAK": 27.72}, {"member": "PdSi(010)", "note": "A whole layer of the conductor is 1.72 Å thick. Its steps are about 12.3 Å apart.", "r²SCAN": 17.4, "PBEsol": 17.89, "LAK": 17.28}, {"member": "Pt2Al3(01-12)", "note": "A whole layer of the conductor is 2.12 Å thick. Its steps are about 17.9 Å apart.", "r²SCAN": 16.52, "PBEsol": 16.12, "LAK": 16.69, "PBEsol+SOC": 17.35}, {"member": "Pt2Si(112)", "note": "A whole layer of the conductor is 2.04 Å thick. Its steps are about 11.2 Å apart.", "r²SCAN": 27.14, "PBEsol": 26.97, "LAK": 27.98, "PBEsol+SOC": 27.71}, {"member": "PtAl2(110)", "note": "A whole layer of the conductor is 2.09 Å thick. Its steps are about 11.8 Å apart.", "r²SCAN": 8.97, "PBEsol": 8.84, "LAK": 8.92, "PBEsol+SOC": 8.8}, {"member": "PtSi(010)", "note": "A whole layer of the conductor is 1.81 Å thick. Its steps are about 11.9 Å apart.", "r²SCAN": 19.66, "PBEsol": 20.37, "LAK": 19.59, "PBEsol+SOC": 17.52}, {"member": "Rh(111)", "note": "A whole layer of the conductor is 2.19 Å thick. Its steps are about 14.0 Å apart.", "r²SCAN": 4.25, "PBEsol": 4.22, "LAK": 4.36}, {"member": "Rh2Si(010)", "note": "A whole layer of the conductor is 1.96 Å thick. Its steps are about 14.7 Å apart.", "r²SCAN": 16.5, "PBEsol": 16.84, "LAK": 16.76}, {"member": "RhAl(110)", "note": "A whole layer of the conductor is 2.11 Å thick. Its steps are about 12.6 Å apart.", "r²SCAN": 9.88, "PBEsol": 9.68, "LAK": 9.65}, {"member": "RhSi(010)", "note": "A whole layer of the conductor is 1.54 Å thick. Its steps are about 12.8 Å apart.", "r²SCAN": 160.97, "PBEsol": 163.71, "LAK": 173.74}, {"member": "Ru(0001)", "note": "A whole layer of the conductor is 2.13 Å thick. Its steps are about 14.1 Å apart.", "r²SCAN": 3.23, "PBEsol": 3.23, "LAK": 3.25}, {"member": "Ru2Al3(110)", "note": "A whole layer of the conductor is 2.18 Å thick. Its steps are about 14.3 Å apart.", "r²SCAN": 41.3, "PBEsol": 40.09, "LAK": 41.29}, {"member": "RuAl(110)", "note": "A whole layer of the conductor is 2.11 Å thick. Its steps are about 12.7 Å apart.", "r²SCAN": 6.98, "PBEsol": 7.01, "LAK": 7.01}, {"member": "ScAl(110)", "note": "A whole layer of the conductor is 2.38 Å thick. Its steps are about 14.3 Å apart. In this cell the flat bare face is unreconstructed, though in a wider one it reconstructs, and its drift_lost in r²SCAN is then 0.04 at the Fermi level.", "r²SCAN": 14.34, "PBEsol": 15.4, "LAK": 14.57}, {"member": "TiAl(111)", "note": "A whole layer of the conductor is 2.31 Å thick. Its steps are about 14.8 Å apart. Its own record has a doubt.", "r²SCAN": 16.18, "PBEsol": 15.43, "LAK": 16.06}, {"member": "TiSi2(001)", "note": "A whole layer of the conductor is 2.13 Å thick. Its steps are about 12.4 Å apart. In this cell the flat bare face is reconstructed, with its outermost atoms 0.17 Å rms off the crystal's period. It may differ in another cell or when warm.", "r²SCAN": 11.35, "PBEsol": 11.56, "LAK": 11.47}, {"member": "V3Si(100), ending in Si and V"}, {"member": "VSi2(0001)"}, {"member": "W(110)", "note": "A whole layer of the conductor is 2.24 Å thick. Its steps are about 12.9 Å apart.", "r²SCAN": 7.44, "PBEsol": 7.04, "LAK": 7.94, "PBEsol+SOC": 8.43}, {"member": "Zr3Al(111)"}]}]}